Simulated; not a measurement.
{"material": "amorphous Hf₂Si₂O₅N₂", "defect": "Se in place of O", "method": "These results are calculated by density functional theory, in the hybrid HSE06 unless a key names another functional. The film is modelled by 6 periodic cells, with no surface, which were chosen from 12 for a low energy, a wide gap and few dangling bonds. First the learned potential PET-MAD-S 1.6 quenched them from the melt at about 70 K/ps, with springs to keep hot anions from pairing. r²SCAN then aged each by keeping whichever of over 100 local disturbances lowered it, and r²SCAN+rVV10 relaxed it to zero stress. Plain r²SCAN then relaxed its atoms once more. Each site is a random O atom of a cell. The film only relaxes about the defect, and isn't melted or annealed with it, so an impurity that was there during growth may be bonded otherwise. Our plane-wave PAW DFT code relaxed each charge at fixed volume and spin, first in r²SCAN (500 eV) from distorted starts and from the neighbouring charges' structures, and then in HSE06 (450 eV) from the best of those, and at some sites also from the bond that two holes make in the cell with nothing added, at Γ. Spin–orbit coupling and zero-point motion are left out. Charged cells have Kumagai and Oba's correction, and vertical levels that of Gake et al., both in our own code, with the film's dielectric constants from perturbation theory in r²SCAN, at Γ in one to three of its cells. A carrier that is trapped away from the defect gets a point charge of its own, even in a neutral cell. Where such a neutral has one pair and no spin, the defect's point charge is shifted by the dipole of the ions' moves. With a distant carrier the correction is rough, and can be off by more than the error stated below.", "known_error": "In our tests, mostly on vacancies, H and main-group guests in oxides and nitrides, a site's thermodynamic level in HSE06 moved by 0.05 eV in VASP at the same structures (root mean square), by 0.2 in a cell four times as large, and by 0.2 with 60% more starts, which moved a mean of six sites by 0.1. Most hardly moved, and a few by 1 eV or more. Those starts moved HSE06's vertical levels by 0.4 eV, and formation energies in both HSE06 and r²SCAN by 0.2, apart from two sites in Si₃N₄. Where we compared them, HSE06's gaps of such cells lay from about 1.5 eV under measured ones (SiO₂ and AlN) to about 1 over (Nb₂O₅), so whether a level near an edge is in a real film's gap isn't settled.", "check_against_measurements": "We found no measured level of an identified defect in an amorphous nitride. In HSE06, eleven vertical levels in amorphous oxides were 0.9 eV from measured absorption, photoemission and detrapping energies (root mean square), which misses our bar of 0.6, though an absorption also has the attraction that these leave out. The error in a change was 1.2 eV, against 2.1 for predicting none. HSE06's thermodynamic levels in two silicate glasses failed against redox potentials in melts: under 80% of pairs were in order, and changes were worse than predicting none. A melt compensates each charge and these cells don't, and the errors follow the defect's charge, by about 1 eV for each unit.", "definitions": "A level is the Fermi level at which two relaxed charges are equal in energy, whatever barrier lies between them. A vertical level keeps the atoms of its first charge, and has no attraction between electron and hole. Each method's edges are its own highest filled and lowest empty levels of the same cell with nothing added. They can be tail states, and they and the film's own traps can lie on the miscoordinated atoms that a fast quench leaves. U is the level at which a charge gains an electron less that at which it loses one. It is given only at sites where every carrier is on or beside the defect, so its mean needn't be the difference of the mean levels. A carrier counts as spread if under about half of it lies in a sphere of 15 atoms' volume. So small a cell can't hold a shallow, hydrogen-like state. A state with no unpaired electron is spin-restricted. Some vertical levels' final states were also tried with two unpaired electrons, of parallel or opposed spins, and the lowest that is on or beside the defect counts. Each method has its own state of each charge, which is the lowest that it found before any correction, except that one with a spread carrier has to be 0.7 eV lower to count, and one with a carrier trapped elsewhere 0.5 eV. Charges that weren't tried can be lower, as the film itself can trap further carriers. A bond is any contact within 0.45 Å of the covalent radii's sum that no third atom bridges at over 80°. But two cations, or two anions, that have two N or O neighbours in common count as bonded only if they share a filled orbital near the gap. Formation energies have the Fermi level at the method's own valence edge, and exchange atoms with trigonal Se and O₂ molecules. They leave out what the glass itself gained, where undoing the defect shows a gain.", "charges_tried": ["+2", "+1", "0", "−1"], "sites": 6, "levels": [{"charges": "+2/+1", "above_valence_edge_in_hse06_ev": {"mean": 1.58, "standard_deviation": 0.24, "sites": 6}, "below_conduction_edge_in_hse06_ev": {"mean": 2.81, "standard_deviation": 0.33, "sites": 6}, "above_valence_edge_by_site_in_hse06_ev": [1.32, 1.77, 1.6, 1.73, 1.81, 1.24], "above_valence_edge_where_all_carriers_are_on_or_beside_the_defect_in_hse06_ev": {"mean": 1.58, "standard_deviation": 0.24, "sites": 4}, "above_valence_edge_in_r2scan_ev": {"mean": 0.79, "standard_deviation": 0.28, "sites": 6}, "notes_on_hse06": ["At 1 of the 6 sites a carrier lies mainly on the film's atoms beyond the defect's first neighbours at charge +1, in a trap that the film has anyway or that the defect made.", "At 1 of the 6 sites a carrier lies mainly on the film's atoms beyond the defect's first neighbours at charge +2, in a trap that the film has anyway or that the defect made."]}, {"charges": "+1/0", "above_valence_edge_in_hse06_ev": {"mean": 0.93, "standard_deviation": 0.45, "sites": 6}, "below_conduction_edge_in_hse06_ev": {"mean": 3.45, "standard_deviation": 0.55, "sites": 6}, "above_valence_edge_by_site_in_hse06_ev": [1.1, 1.66, 1.02, 0.89, 0.48, 0.45], "above_valence_edge_where_all_carriers_are_on_or_beside_the_defect_in_hse06_ev": {"mean": 0.9, "standard_deviation": 0.49, "sites": 5}, "above_valence_edge_in_r2scan_ev": {"mean": 0.4, "standard_deviation": 0.39, "sites": 6}, "notes_on_hse06": ["At 1 of the 6 sites a carrier lies mainly on the film's atoms beyond the defect's first neighbours at charge +1, in a trap that the film has anyway or that the defect made."]}, {"charges": "0/−1", "above_valence_edge_in_hse06_ev": {"mean": 3.84, "standard_deviation": 0.37, "sites": 6}, "below_conduction_edge_in_hse06_ev": {"mean": 0.55, "standard_deviation": 0.19, "sites": 6}, "above_valence_edge_by_site_in_hse06_ev": [4.14, 3.41, 3.74, 3.67, 4.41, 3.65], "above_valence_edge_where_all_carriers_are_on_or_beside_the_defect_in_hse06_ev": {"mean": 4.09, "standard_deviation": 0.34, "sites": 3}, "above_valence_edge_in_r2scan_ev": {"mean": 3.17, "standard_deviation": 0.38, "sites": 6}, "notes_on_hse06": ["At 3 of the 6 sites the spin changes on the atoms beside the Se, and hardly on the Se itself.", "At 3 of the 6 sites a carrier lies mainly on the film's atoms beyond the defect's first neighbours at charge −1, in a trap that the film has anyway or that the defect made."]}, {"charges": "+2/0", "above_valence_edge_in_hse06_ev": {"mean": 1.25, "standard_deviation": 0.28, "sites": 6}, "below_conduction_edge_in_hse06_ev": {"mean": 3.13, "standard_deviation": 0.39, "sites": 6}, "above_valence_edge_by_site_in_hse06_ev": [1.21, 1.71, 1.31, 1.31, 1.15, 0.84], "above_valence_edge_where_all_carriers_are_on_or_beside_the_defect_in_hse06_ev": {"mean": 1.28, "standard_deviation": 0.31, "sites": 5}, "above_valence_edge_in_r2scan_ev": {"mean": 0.59, "standard_deviation": 0.27, "sites": 6}, "notes_on_hse06": ["At 1 of the 6 sites a carrier lies mainly on the film's atoms beyond the defect's first neighbours at charge +2, in a trap that the film has anyway or that the defect made."]}], "vertical_levels": [{"from_charge": "+2", "to_charge": "+1", "above_valence_edge_in_hse06_ev": {"mean": 3.58, "standard_deviation": 0.24, "sites": 5}, "below_conduction_edge_in_hse06_ev": {"mean": 0.76, "standard_deviation": 0.36, "sites": 5}, "above_valence_edge_by_site_in_hse06_ev": [3.44, 3.9, 3.27, 3.62, null, 3.66], "notes_on_hse06": ["At 1 of the 6 sites there is no value, as a carrier lay away from the defect, the orbital nearest the gap wasn't the defect's, the changed state wasn't found on it, or a calculation failed. Any mean leaves such sites out."]}, {"from_charge": "+1", "to_charge": "+2", "above_valence_edge_in_hse06_ev": {"mean": -0.4, "standard_deviation": 0.28, "sites": 4}, "below_conduction_edge_in_hse06_ev": {"mean": 4.75, "standard_deviation": 0.4, "sites": 4}, "above_valence_edge_by_site_in_hse06_ev": [null, -0.51, -0.41, -0.01, -0.66, null], "notes_on_hse06": ["At 2 of the 6 sites there is no value, as a carrier lay away from the defect, the orbital nearest the gap wasn't the defect's, the changed state wasn't found on it, or a calculation failed. Any mean leaves such sites out.", "At 4 of the 6 sites it lies within the valence band."]}, {"from_charge": "+1", "to_charge": "0", "above_valence_edge_in_hse06_ev": {"mean": 2.24, "standard_deviation": 0.59, "sites": 5}, "below_conduction_edge_in_hse06_ev": {"mean": 2.1, "standard_deviation": 0.7, "sites": 5}, "above_valence_edge_by_site_in_hse06_ev": [null, 2.73, 2.5, 2.75, 1.67, 1.53], "notes_on_hse06": ["At 1 of the 6 sites there is no value, as a carrier lay away from the defect, the orbital nearest the gap wasn't the defect's, the changed state wasn't found on it, or a calculation failed. Any mean leaves such sites out."]}, {"from_charge": "0", "to_charge": "+1", "above_valence_edge_in_hse06_ev": {"mean": 0.27, "standard_deviation": 0.65, "sites": 2}, "below_conduction_edge_in_hse06_ev": {"mean": 3.98, "standard_deviation": 0.74, "sites": 2}, "above_valence_edge_by_site_in_hse06_ev": [null, 0.72, null, -0.19, null, null], "notes_on_hse06": ["At 4 of the 6 sites there is no value, as a carrier lay away from the defect, the orbital nearest the gap wasn't the defect's, the changed state wasn't found on it, or a calculation failed. Any mean leaves such sites out.", "At 1 of the 6 sites it lies within the valence band."]}, {"from_charge": "−1", "to_charge": "0", "above_valence_edge_in_hse06_ev": {"mean": 3.08, "standard_deviation": 0.4, "sites": 3}, "below_conduction_edge_in_hse06_ev": {"mean": 1.43, "standard_deviation": 0.22, "sites": 3}, "above_valence_edge_by_site_in_hse06_ev": [3.21, null, 2.64, null, 3.41, null], "notes_on_hse06": ["At 3 of the 6 sites there is no value, as a carrier lay away from the defect, the orbital nearest the gap wasn't the defect's, the changed state wasn't found on it, or a calculation failed. Any mean leaves such sites out."]}], "u_by_charge_in_hse06_ev": {"+1": {"mean": -0.58, "standard_deviation": 0.33, "sites": 4}, "0": {"mean": 3.32, "standard_deviation": 0.85, "sites": 2}}, "states_in_hse06": [{"charge": "+2", "sites_by_where_its_carriers_lie": {"on or beside the defect": 5, "some trapped elsewhere in the film": 1}, "sites_where_it_is_the_lowest_of_the_charges_tried_somewhere_in_the_gap": 6, "sites_by_unpaired_electrons": {"0": 6}, "sites_with_a_new_bond_between_anions": {"O–Se": 3, "N–Se": 2, "N–N": 1}, "the_guests_spin_and_bonds_are_of": "the 5 of these sites with no carrier elsewhere", "bonds_of_the_added_Se": {"Hf": {"mean_number": 1.8, "mean_length_angstrom": 2.87}, "O": {"mean_number": 0.6, "mean_length_angstrom": 1.89}, "N": {"mean_number": 0.4, "mean_length_angstrom": 1.93}, "Si": {"mean_number": 0.4, "mean_length_angstrom": 2.39}}, "formation_energy_in_r2scan_ev": {"mean": 3.52, "standard_deviation": 1.12, "sites": 6}}, {"charge": "+1", "sites_by_where_its_carriers_lie": {"on or beside the defect": 5, "some trapped elsewhere in the film": 1}, "sites_where_it_is_the_lowest_of_the_charges_tried_somewhere_in_the_gap": 0, "sites_by_unpaired_electrons": {"1": 6}, "sites_by_element_with_most_spin": {"Se": 4, "N": 2}, "the_guests_spin_and_bonds_are_of": "the 5 of these sites with no carrier elsewhere", "spin_on_the_added_Se_where_the_state_has_unpaired_electrons": {"mean": 0.51, "standard_deviation": 0.19, "sites": 5}, "bonds_of_the_added_Se": {"Hf": {"mean_number": 2.4, "mean_length_angstrom": 2.78}, "Si": {"mean_number": 0.6, "mean_length_angstrom": 2.3}}, "formation_energy_in_r2scan_ev": {"mean": 4.31, "standard_deviation": 1.17, "sites": 6}}, {"charge": "0", "sites_where_it_is_the_lowest_of_the_charges_tried_somewhere_in_the_gap": 6, "sites_by_unpaired_electrons": {"0": 6}, "bonds_of_the_added_Se": {"Hf": {"mean_number": 3.0, "mean_length_angstrom": 2.74}, "Si": {"mean_number": 0.5, "mean_length_angstrom": 2.24}}, "formation_energy_in_r2scan_ev": {"mean": 4.71, "standard_deviation": 0.92, "sites": 6}}, {"charge": "−1", "sites_by_where_its_carriers_lie": {"on or beside the defect": 3, "some trapped elsewhere in the film": 3}, "sites_where_it_is_the_lowest_of_the_charges_tried_somewhere_in_the_gap": 6, "sites_by_unpaired_electrons": {"1": 6}, "sites_by_element_with_most_spin": {"Hf": 6}, "the_guests_spin_and_bonds_are_of": "the 3 of these sites with no carrier elsewhere", "spin_on_the_added_Se_where_the_state_has_unpaired_electrons": {"mean": 0.05, "standard_deviation": 0.03, "sites": 3}, "bonds_of_the_added_Se": {"Hf": {"mean_number": 3.7, "mean_length_angstrom": 2.7}}, "formation_energy_in_r2scan_ev": {"mean": 7.87, "standard_deviation": 1.17, "sites": 6}}], "film": {"cells": 6, "atoms_in_a_cell": {"Hf": 20, "N": 20, "O": 50, "Si": 20}, "atoms_of_all_its_cells_by_number_of_bonds_in_r2scan": {"Hf": {"4": 2, "5": 24, "6": 61, "7": 29, "8": 3, "9": 1}, "N": {"3": 69, "4": 50, "5": 1}, "O": {"2": 114, "3": 172, "4": 14}, "Si": {"4": 116, "5": 4}}, "density_in_r2scan_rvv10_g_per_cm3": 6.23, "static_dielectric_constant_in_r2scan": 11.96, "electronic_dielectric_constant_in_r2scan": 3.82, "gap_in_hse06_ev": 4.39, "gap_in_r2scan_ev": 3.43, "cells_found_to_trap_one_hole_stably_with_nothing_added_in_hse06": "6 of 6", "level_of_that_hole_above_valence_edge_in_hse06_ev": {"mean": 0.72, "standard_deviation": 0.17, "sites": 6}, "cells_found_to_trap_one_electron_stably_with_nothing_added_in_hse06": "6 of 6", "level_of_that_electron_above_valence_edge_in_hse06_ev": {"mean": 3.81, "standard_deviation": 0.25, "sites": 6}}, "run_times": ["a batch of r²SCAN relaxations in our DFT code, 124 runs (110 atoms): 11 to 962 s each on 16 vCPUs (AMD EPYC, Intel Xeon).", "a batch of HSE06 relaxations in our DFT code, 37 runs (2 to 110 atoms): 22 to 991 s each on 16 vCPUs (AMD EPYC).", "a batch of HSE06 single points in our DFT code, 6 runs (110 atoms): 149 to 488 s each on 16 vCPUs (AMD EPYC).", "a further HSE06 single point in our DFT code, 3 runs (110 atoms): 176 to 433 s each on 8 vCPUs (Intel Xeon).", "a further HSE06 relaxation in our DFT code, 2 runs (110 atoms): 202 to 416 s each on 16 vCPUs (Intel Xeon).", "a further r²SCAN relaxation in our DFT code, 2 runs (110 atoms): 64 to 140 s each on 16 vCPUs (Intel Xeon).", "a further HSE06 single point in our DFT code, with no result (110 atoms): 2 s on 8 vCPUs (Intel Xeon)."]}